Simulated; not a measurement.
{"formula": "Ba8PtN2", "space_group": "C2/m", "property": "plasma frequency and Fermi velocity", "method": {"name": "r²SCAN+rVV10", "program": "The DFT code and BoltzTraP2 26.3.1", "known_error": "In our tests on 28 metals, its plasma frequencies missed the measured ones by 13% in the median and were mostly too high, most of all in the magnets Fe and FeSn, at 1.7 and 2.6 times the measured."}, "notes": ["BoltzTraP2 interpolated the bands from 800 irreducible k-points. The sums over the Fermi surface are at 300 K, without spin–orbit coupling. The plasma frequency is Drude's, unscreened. All electrons are taken to have one mean free path λ, which isn't calculated. Correlations that make electrons heavier are left out.", "These are the figures of the magnetic order that is given, and can change much with that order.", "The remaining notes are on the crystal's structure and ground state.", "r²SCAN+rVV10 can give a metal moments that are too large, or that the real one lacks, and can choose the wrong order."], "caution": "The crystal's structure or ground state is in some doubt; see the notes after the results.", "structure": {"cell": {"a": 14.358, "b": 10.543, "c": 7.283, "beta": 89.65}, "sites": [["Ba", "4i", 0.1721, 0, 0.2885], ["Ba", "4i", 0.3608, 0, 0.7278], ["Ba", "8j", 0.1131, 0.1867, 0.7613], ["Pt", "2a", 0, 0, 0], ["N", "4i", 0.199, 0, 0.6275]], "relaxed_in": "r²SCAN+rVV10", "starting_structure": "a calculated one from the Alexandria database"}, "values": {"plasma_frequency_eV": 1.23, "rms_fermi_velocity_1e5_m_per_s": 2.55, "resistivity_times_mean_free_path_1e-16_ohm_m2": 91.7, "lowest_plasma_frequency_eV": 0.94, "highest_plasma_frequency_eV": 1.57, "resistivity_times_mean_free_path_along_best_axis_1e-16_ohm_m2": 61.3, "resistivity_times_mean_free_path_along_worst_axis_1e-16_ohm_m2": 136, "spin_polarisation_of_current_percent": -5}, "ground_state": {"method": "r²SCAN+rVV10", "program": "dft", "energy_above_hull_meV_per_atom": 60, "magnetic_order": "ferromagnetic", "kind_of_order_is_decided_in_this_method": false}, "notes_on_the_results": {"notes": ["The plasma frequency is 1.57 eV at 6° from [10−1], 1.08 along b and 0.94 at 30° from [101], with a root mean square of 1.23.", "The resistivity times λ is 61.3 × 10⁻¹⁶ Ω m² at 3° from [10−1], 110 along b and 136 at 29° from c, with a harmonic mean of 91.7.", "The mean plasma frequency is 0.85 eV for the majority spin and 0.89 eV for the minority spin, which add in squares. In these sums the two spins have 0.20 and 0.24 states per eV and atom, with root-mean-square velocities of 2.60 and 2.50 × 10⁵ m/s. With one relaxation time, the current's spin polarisation is 5%, in favour of the minority spin.", "The remaining notes are on the crystal's structure and ground state.", "The magnetic order is undecided, since no order with opposed spins was tried."]}, "run_times": {"this_property": ["r²SCAN+rVV10 single point with band energies, 7 runs (11 atoms, 180 k-points, spin-polarised): from 68 s (bands at 44 k-points) to 2.5 min (bands at 800 k-points) on 16 vCPUs (AMD EPYC), summing to 13 min.", "BoltzTraP2, band interpolation and Boltzmann transport, 4 runs (11 atoms): from 3 s (11 bands, 44 irreducible k-points) to 5 s (12 bands, 800 irreducible k-points) on 4 vCPUs (AMD EPYC), summing to 15 s.", "Together these used 3.5 vCPU-hours."]}}